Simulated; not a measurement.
{"formula": "AgZn2GaSe4", "space_group": "Pm", "property": "point defect", "of": {"defect": "Ga vacancy"}, "method": {"name": "r²SCAN supercell at one k-point, searched from several starting structures in PBEsol, corrected for its size, and set against HSE06's band edges", "program": "VASP 6.6.1, with our DFT code for the band edges and the permittivity, and pydefect 0.10.1 for the correction", "known_error": "This sort of defect wasn't checked systematically, but donors' levels deeper than 0.1 eV were 0.4 eV from measured ones on average, and anion vacancies' 0.6 eV; formation energies were 0.5 eV off for Schottky and Frenkel pairs, nearly all in halides, and a like calculation of neutral oxygen vacancies was 0.8 eV off; those tests had no host whose gap r²SCAN closes."}, "notes": ["At a charge of −1 or above, the vacancy's holes can bond the anions around it in many ways. So further starting structures brought those anions together, or moved one towards the empty site. The most promising new structures, if any, were also relaxed in r²SCAN, and count where it finds them clearly lower. A still lower one isn't ruled out.", "The remaining notes are on the crystal's structure and ground state.", "r²SCAN puts Cu's and Ag's filled d levels too high, so such a compound's gap is typically 0.6 to 1.1 eV too narrow, and can close."], "caution": "Some of these results are doubtful; see the notes after them.", "structure": {"cell": {"a": 6.748, "b": 4, "c": 7.11, "beta": 89.78}, "sites": [["Ag", "1a", 0, 0, 0], ["Zn", "1a", 0.4991, 0, 0.3402], ["Zn", "1b", 0.0354, 0.5, 0.4972], ["Ga", "1b", 0.4967, 0.5, 0.8173], ["Se", "1a", 0.1427, 0, 0.3367], ["Se", "1a", 0.6165, 0, 0.9944], ["Se", "1b", 0.1497, 0.5, 0.8144], ["Se", "1b", 0.6512, 0.5, 0.4992]], "relaxed_in": "r²SCAN", "starting_structure": "a calculated one from the Materials Project"}, "values": {"host_band_gap_eV": 0.56, "stable_charges": [-1, -2], "further_charges_may_be_stable": true, "transition_levels": [{"charges": "-1/-2", "above_valence_band_eV": null, "below_conduction_band_eV": null}], "formation_energy_with_fermi_level_at_valence_band_top_eV": {"-1": null, "-2": 1.17, "-3": 2.34}, "formation_energy_with_fermi_level_in_mid_gap_eV": 0.61, "growth_for_these_energies": {"favours_the_defect": "most", "chemical_potentials_from_elements_at_0_K_eV": {"Ga": -1.9}, "in_equilibrium_with": ["the phases into which the crystal would decompose, in its place", "solid AgGaSe₂ from the Materials Project", "solid AgSe₂ (structure by analogy)"]}, "opposite_growth": {"chemical_potentials_from_elements_at_0_K_eV": {"Ga": -0.91}, "in_equilibrium_with": ["the phases into which the crystal would decompose, in its place", "elemental Ag", "solid ZnSe from the Materials Project", "solid AgGaSe₂ from the Materials Project", "solid ZnGa₂Se₄ from the Materials Project"], "adds_to_formation_energy_eV": 0.99}, "unpaired_electrons": {"-2": 1}}, "ground_state": {"method": "r²SCAN", "program": "our DFT code", "energy_above_hull_meV_per_atom": 57, "magnetic_order": "none"}, "notes_on_the_results": {"notes": ["Charges from +1 to −3 were calculated, in a supercell of 48 atoms whose images lie 9.8 Å apart. There, at one mean-value k-point, away from Γ, VASP relaxed 26 defect structures with PBEsol, and then, with r²SCAN, the best at each charge that the defect held. A relaxation stops, often at its first step in the second functional, once it is predicted to gain under 4 meV more in the first or 8 meV in the second, and that gain is counted. One that runs out of steps may have up to 50 meV left. The size correction (after Kumagai and Oba) uses a static permittivity taken as 10.1 to 10.2 by axis. In our DFT code's perturbation theory with r²SCAN a polar vibration is too near zero in frequency to fix the permittivity, and that vibration is taken as real and very soft. That functional gives this crystal next to no gap, so the permittivity is a rough one, from a coarse k-mesh that avoids the points of high symmetry.", "Aligned by the mean electrostatic potential, HSE06's valence-band top lies 0.34 eV below r²SCAN's, and its conduction-band bottom 0.20 eV above r²SCAN's, whose gap is 0.01 eV with the supercell's settings. Since its bands meet or nearly do, r²SCAN's edges needn't be the same states as HSE06's, so whatever rests on them is rough. Unless it is said below, a deep level stays put while those edges move, so its depth changes by that edge's shift.", "The level (−1/−2) isn't given: a further hole may well be held like the one before it, but this method can't show how deeply. It isn't known whether the defect can turn positive.", "At a charge of −2, with one unpaired electron and 32% of the atoms' spin on one Se, its 4 nearest Se (at first 2.34 to 2.50 Å away) move by up to 0.1 Å outwards and 0.4 Å inwards.", "These energies put the crystal 57 meV per atom above its competing phases of other formulas, so it is taken as level with them, which narrows the chemical potentials' range or fixes them.", "These further numbers aren't settled. By r²SCAN's own states, at +1, 0, −1, −2 and −3, (0/−1) lies 0.70 eV inside the valence band, and (−1/−2) lies 0.25 eV inside the valence band. A carrier in a wide orbital is counted from its band edge there, and moves with it from r²SCAN to HSE06. The energy of so spread a hole depends on the cell. At its one k-point, the perfect crystal's highest filled level lies 0.21 eV below the valence-band top.", "The closed shell at a charge of −3 didn't come out stable, but may be, since in r²SCAN the size correction and the valence-band top's move to HSE06's come to over two thirds of its level's height. Whether a charge more positive than −1 is stable isn't known, since that turns on an energy that this method can't give.", "These numbers aren't settled, and are only for information. With the Fermi level at the valence-band top, the formation energy came out at 1.86 eV at a charge of +1, 0.94 eV or less at 0 and 0.99 eV or less at −1. A bound isn't a run's energy, but that of the next charge with a weakly bound carrier added.", "No growth is in equilibrium with so unstable a crystal. Its own atoms' chemical potentials are on average 0.06 eV higher than those that are used, and one element's may be many times that, which would shift the formation energies, but not the levels.", "The size correction reaches 2.0 eV, so the energy at a charge of −3 is less sure.", "The remaining notes are on the crystal's structure and ground state.", "Another structure of this formula, one from the Materials Project in space group I-42m, lies 48 meV per atom below the crystal."]}, "run_times": {"this_property": ["Our DFT code, r²SCAN single point (8 atoms, 48 k-points): 13 s on 4 vCPUs (Intel Xeon).", "Our DFT code, HSE06 single point, 2 runs (8 atoms, 105 k-points): 1.8 to 2.9 min each on 16 vCPUs (Intel Xeon).", "Our DFT code, HSE06 single point with band energies (8 atoms, 105 k-points, bands at 7 k-points): 6.4 min on 16 vCPUs (Intel Xeon).", "Our DFT code, r²SCAN single point with band energies (8 atoms, 96 k-points, bands at 4 k-points): 13 s on 4 vCPUs (Intel Xeon).", "Our DFT code, r²SCAN DFPT permittivity and Born charges with their ground state (8 atoms, 48 k-points): 2.5 min on 16 vCPUs (Intel Xeon).", "Our DFT code, r²SCAN DFPT Γ-point phonons with their ground state (8 atoms, 48 k-points): 14 min on 16 vCPUs (Intel Xeon).", "pydefect, finite-size charge corrections, 30 runs: 2 to 4 s each on 4 vCPUs, summing to 75 s.", "Its runs, timed or not, include those on the perfect crystal, and any on an element, but not those behind its hull of competing phases."]}}